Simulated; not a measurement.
{"formula": "Y4CS", "space_group": "P2/m", "property": "relaxed structure and formation energy", "method": {"name": "r²SCAN", "program": "dft", "known_error": "On layered and molecular crystals in our tests, it missed measured formation enthalpies by 0.09 eV per atom on average, and without dispersion forces made volumes 4% too large. Its competing phases and elements may have used any of our builds. Put on one zero, their energies agreed within 0.13 meV per atom in nine of ten, but about one magnetic run in fifty ended in another state."}, "notes": ["A learned potential took the relaxation's first steps, and DFT finished it. No distortion of lower symmetry was looked for, except any that an order of spins or orbitals brings, so the crystal may be unstable against one.", "The hull is built from a list of measured and predicted phases of these elements, in the same method. Most of those were relaxed by a learned potential and then loosely by DFT, which in a few left the potential's cell as it was.", "In our tests the cohesive energies of 22 transition metals missed by 0.4 eV per atom on average, and a compound carries its elements' errors in proportion.", "The states at the Fermi level are averaged over about 0.1 eV.", "A label such as Y1 counts that element's sites, in the structure's order.", "The formation energy is relative to hcp Y (ferromagnetic in r²SCAN, unlike the real metal; the moments lower that metal by about 40 meV per Y atom), graphite and orthorhombic S₈.", "Our list of phases has no other structure of this formula, so none was compared."], "caution": "Some of these results are doubtful; see the notes after them.", "structure": {"cell": {"a": 6.391, "b": 3.728, "c": 6.555, "beta": 107.61}, "sites": [["Y", "2m", 0.2398, 0, 0.7692], ["Y", "2n", 0.232, 0.5, 0.2107], ["C", "1a", 0, 0, 0], ["S", "1f", 0, 0.5, 0.5]], "relaxed_in": "r²SCAN", "before_relaxation": {"source": "a calculated one from the Alexandria database", "space_group": "P2/m", "cell": {"a": 6.423, "b": 3.722, "c": 6.559, "beta": 108.88}, "sites": [["Y", "2m", 0.2413, 0, 0.7725], ["Y", "2n", 0.2331, 0.5, 0.218], ["C", "1a", 0, 0, 0], ["S", "1f", 0, 0.5, 0.5]]}}, "values": {"formation_energy_eV_per_atom": -0.968, "energy_above_hull_meV_per_atom": 58, "cohesive_energy_eV_per_atom": 5.48, "band_gap_eV": 0.0, "states_at_fermi_level_per_eV_per_atom": 0.4, "unenhanced_sommerfeld_coefficient_mJ_per_K2_per_mol_of_atoms": 0.93, "density_g_per_cm3": 4.46, "volume_Å3_per_atom": 24.81, "magnetic_order": "antiferromagnetic", "kind_of_order_is_decided_in_this_method": true, "net_moment_μB_per_formula_unit": 0.0, "dimensions_of_bonding": 2, "is_polar": false, "nearest_neighbours_Å": {"Y–C": 2.46, "Y–S": 2.7}, "neighbours": {"Y1": "1 C at 2.46 Å, 2 S at 2.70 Å and 4 Y (2 at 3.46 and 2 at 3.58 Å)", "Y2": "2 C at 2.52 Å, 1 S at 2.74 Å and 5 Y (1 at 3.39, 2 at 3.46 and 2 at 3.58 Å)", "C": "6 Y (2 at 2.46 and 4 at 2.52 Å) [CY₆ octahedron, angles 85 to 95°]", "S": "6 Y (4 at 2.70 and 2 at 2.74 Å) [SY₆ octahedron, angles 82 to 98°]"}, "lowest_mixture_of_other_formulas": [{"formula": "Y2CS", "space_group": "R-3m", "share_of_atoms": 0.667, "formation_energy_eV_per_atom": -1.54, "structure_is_from": "Alexandria"}, {"formula": "Y", "share_of_atoms": 0.333}], "energy_above_that_mixture_meV_per_atom": 58}, "notes_on_the_results": {"notes": ["Through its 1 C and 2 S, Y1 shares edges with 3 Y, and corners with 9 Y (Y–C/S–Y 87 to 180°). Through its 2 C and 1 S, Y2 shares edges with 3 Y, and corners with 9 Y (Y–C/S–Y 88 to 180°).", "The strongest bonds, judged by their lengths, form layers, and the shortest contact between those is Y–Y at 3.76 Å.", "Only some starts reach its moments, and DFT often gives such a metal moments that the real one lacks, so this one's may not be real."]}, "run_times": {"relaxation_and_ground_state": ["The learned potential PET-MAD, first guess at the structure, which DFT may not use (6 atoms): 9 s on 4 vCPUs (AMD EPYC).", "r²SCAN single point, 10 runs (6 atoms): from 10 s (240 k-points, light settings) to 57 s (240 k-points, spin-polarised, light settings) on 4 vCPUs (AMD EPYC), summing to 3.6 min.", "r²SCAN single point, 4 runs (spin-polarised): from 10 s (12 atoms, 120 k-points, light settings) to 22 s (12 atoms, 308 k-points) on 16 vCPUs (AMD EPYC), summing to 71 s.", "r²SCAN relaxation, 3 runs: from 9 s (6 atoms, 250 k-points, 6 steps) to 19 s (6 atoms, 250 k-points, spin-polarised, 4 steps) on 16 vCPUs (AMD EPYC), summing to 46 s.", "r²SCAN single point with band energies (12 atoms, 308 k-points, bands at 234 k-points, spin-polarised): 34 s on 16 vCPUs (AMD EPYC).", "Together these used 55 vCPU-minutes."]}}